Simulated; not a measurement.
{"formula": "NaCa2Br5", "space_group": "Cmcm", "property": "band gap", "method": {"name": "HSE06, without phonons or spin–orbit coupling, but for the values that name the coupling", "program": "dft"}, "structure": {"cell": {"a": 5.726, "b": 13.664, "c": 14.109}, "sites": [["Na", "4c", 0, 0.2153, 0.25], ["Ca", "8f", 0, 0.1417, 0.5598], ["Br", "4c", 0, 0.7712, 0.25], ["Br", "8f", 0, 0.053, 0.1214], ["Br", "8f", 0, 0.3249, 0.0566]], "relaxed_in": "r²SCAN+rVV10", "starting_structure": "a calculated one from the Alexandria database"}, "values": {"band_gap_eV": 5.53, "gap_type": "direct", "valence_top_at": "Γ", "conduction_bottom_at": "Γ", "least_direct_gap_eV": 5.53, "band_gap_with_spin_orbit_eV": 5.47}, "ground_state": {"method": "r²SCAN+rVV10", "program": "dft", "energy_above_hull_meV_per_atom": 50, "band_gap_eV": 4.96, "magnetic_order": "none"}, "notes_on_the_results": {"notes": ["The gap with spin–orbit coupling is HSE06's, less the 0.06 eV that the coupling takes from the gap in r²SCAN on this structure."], "on_the_method": {"known_error": "In our tests on ten ionic halides to which it gave 4 to 6 eV, HSE06 was 1.1 to 2.6 eV narrower than the measured band gap."}}, "run_times": {"this_property": ["HSE06 single point with band energies (16 atoms, 12 k-points, bands at 4 k-points): 24 s on 16 vCPUs (Intel Xeon).", "r²SCAN single point, 2 runs (16 atoms): 14 s (16 k-points) and 31 s (80 k-points) on 4 vCPUs (Intel Xeon).", "r²SCAN single point with band energies (16 atoms, 16 k-points, bands at 44 k-points): 8 s on 16 vCPUs (AMD EPYC).", "r²SCAN single point with band energies (16 atoms, 16 k-points, bands at 4 k-points): 18 s on 4 vCPUs (Intel Xeon).", "r²SCAN+SOC single point with band energies (16 atoms, 16 k-points, with a search for the band edges over many further k-points): 19 s on 16 vCPUs (Intel Xeon).", "Together these used 18 vCPU-minutes.", "Of these, the runs added for a study of the band edges with spin–orbit coupling (methods run: r²SCAN, r²SCAN+SOC) used 11 vCPU-minutes.", "A calculation may also rest on runs that weren't added for it."]}}